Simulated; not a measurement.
{"formula": "NiPd2Bi4", "space_group": "C2/m", "property": "orbital make-up of the electronic states", "method": {"name": "r²SCAN, with Löwdin's projections of the states", "program": "our DFT code", "known_error": "In our tests on 61 crystals, our DFT code and VASP agreed within 0.05 eV on a centre and 1 point on a share nine times in ten, but another choice of orbitals often changes a share by 10 to 60% of itself, and typically moves a centre by 0.1 eV, or by 0.3 for an early metal's d and 0.7 for a metal's p."}, "notes": ["Our DFT code projects the states on free atoms' orbitals, made orthogonal by Löwdin's method, and our own script averages over energy, so counts and shares are approximate.", "A shell's centre is the mean energy of the middle 80% of its filled states, over all its element's atoms, and its marks are the means around their 10% and 90% points. Its count includes its share of the bonds, so a formally empty shell has one too.", "Energies are from the Fermi level, and states are counted down to −12 eV, or −17 for Bi 6s and Bi 6p. A shell may have gaps between its marks, so its centre is a mean and needn't be a level. Weight in a distant band can pull a mark far out, and the centre too.", "Densities of states are of both spins, and are converged to about 5%, except beside narrow peaks and in dips. Those at the Fermi level are averaged over about 0.1 eV, so beside a steep edge they take in its tail.", "The rest of the states lies in shells that aren't named, such as most elements' outer s, or in no orbital, as between the atoms. Most metals' empty p shells aren't projected on, so their neighbours' counts and shares take in part of that weight.", "These states are calculated without spin–orbit coupling, which would split Bi 6p."], "values": {"filled_shells": {"Ni 3d": {"electrons_per_atom": 8.9, "centre_eV": -1.86, "lower_mark_eV": -3.2, "upper_mark_eV": -0.9}, "Pd 4d": {"electrons_per_atom": 9.3, "centre_eV": -3.33, "lower_mark_eV": -4.6, "upper_mark_eV": -1.9}, "Bi 6s": {"electrons_per_atom": 1.8, "centre_eV": -11.09, "lower_mark_eV": -12.4, "upper_mark_eV": -5.9}, "Bi 6p": {"electrons_per_atom": 3.2, "centre_eV": -3.12, "lower_mark_eV": -5.7, "upper_mark_eV": -0.7}}, "states_at_the_fermi_level_per_eV_per_atom": 0.47, "mean_states_per_eV_per_atom_in_ranges_from_the_fermi_level": {"−1.5 to 0 eV": 0.66, "−0.3 to 0 eV": 0.47, "0 to 0.3 eV": 0.52, "0 to 1.5 eV": 0.45}, "shares_at_the_fermi_level_percent": {"Bi 6p": 58, "Ni 3d": 19, "Pd 4d": 12, "Bi 6s": 6, "the rest": 5}, "states_at_the_fermi_level_per_eV_per_atom_of_its_element": {"Ni 3d": 0.61, "Pd 4d": 0.2, "Bi 6s": 0.047, "Bi 6p": 0.48}}, "structure": {"cell": {"a": 13.122, "b": 4.141, "c": 7.102, "beta": 122.08}, "sites": [["Ni", "2a", 0, 0, 0], ["Pd", "4i", 0.2529, 0, 0.2642], ["Bi", "4i", 0.1137, 0, 0.4515], ["Bi", "4i", 0.3814, 0, 0.0459]], "relaxed_in": "r²SCAN", "starting_structure": "a calculated one from the Alexandria database"}, "ground_state": {"method": "r²SCAN", "program": "our DFT code", "energy_above_hull_meV_per_atom": 31, "magnetic_order": "none"}, "notes_on_the_results": {"notes": ["Within 1.5 eV of the Fermi level the density of states, per eV and atom and averaged over about 0.1 eV, is highest (1.23) at the lower end of that range. Within 1.5 eV of the Fermi level it is lowest (0.38) at +1.05 eV."]}, "run_times": {"this_property": ["Our DFT code, r²SCAN single point with density of states (7 atoms, 10×10×10 k-mesh, 18×18×18 k-mesh for the density of states): 1.8 min on 16 vCPUs (Intel Xeon)."]}}